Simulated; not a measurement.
{"formula": "HfRhPtAu", "space_group": "I-4m2", "property": "Mössbauer parameters", "of": {"nucleus": "197Au"}, "method": {"name": "r²SCAN", "program": "dft", "known_error": "Those of linear gold(I) were 11 to 38% too small, and those of square-planar gold(III) up to 1.9 mm/s off, most of all where the measured one is near zero."}, "notes": ["Spin–orbit coupling is left out, which can move the gradients at and beside Hf, Pt and Au. In our tests it moved some heavy elements' by next to nothing, and Bi's in Bi₂Se₃ by over half.", "The line was fitted to shifts from −1.47 to +2.45 mm/s, so one outside that range may be further off."], "values": {"sites": {"Au": {"isomer_shift_mm_per_s": null, "quadrupole_splitting_mm_per_s": -2.21, "Vzz_1e21_V_per_m2": -20.9, "asymmetry": 0, "Vzz_axis": "along c"}}}, "structure": {"cell": {"a": 4.106, "c": 7.762}, "sites": [["Hf", "2a", 0, 0, 0], ["Rh", "2c", 0, 0.5, 0.25], ["Pt", "2d", 0, 0.5, 0.75], ["Au", "2b", 0, 0, 0.5]], "relaxed_in": "r²SCAN", "starting_structure": "a calculated one from the Alexandria database"}, "ground_state": {"method": "r²SCAN", "program": "dft", "energy_above_hull_meV_per_atom": 53, "magnetic_order": "none"}, "notes_on_the_results": {"notes": ["The parameters are for atoms at rest. Velocities are for the γ ray of 77.3 keV. The splitting has the sign of eQVzz, for the ground level's tabulated quadrupole moment Q of +547 mb (Stone, IAEA, INDC(NDS)-0833, 2021).", "At Au the isomer shift comes out as +3.07 mm/s.", "By Löwdin's projections in the DFT code, Au's d orbitals hold 9.58 electrons, and dxy + dx²−y² − (dxz + dyz)/2 − dz² is −0.05, with z along the axis of Vzz. These counts move charge from anions to cations, so they compare only between sites with like neighbours, and to about 0.03 electron. A positive imbalance makes Vzz more positive, but uneven p orbitals, which aren't counted, often outweigh it.", "The isomer shift is against a source in Pt, from the density at the nucleus by a straight line that is fitted to the measured shifts of 12 sites. It misses those by nearly a fifth of their range, so the shift isn't given as a value."]}, "run_times": {"this_property": ["r²SCAN single point with electric field gradients (4 atoms, 16,000 k-points): 2.4 min on 4 vCPUs (Intel Xeon).", "r²SCAN single point with electric field gradients on a coarser k-mesh as a check (4 atoms, 6,400 k-points): 2.0 min on 4 vCPUs (Intel Xeon).", "r²SCAN single point (4 atoms, 3,456 k-points): 38 s on 4 vCPUs (AMD EPYC).", "Together these used 20 vCPU-minutes."]}}